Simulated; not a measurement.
{"formula": "Mg2Ir2Ge", "space_group": "Immm", "property": "electric field gradients and quadrupole couplings", "method": {"name": "r²SCAN", "program": "dft", "known_error": "These runs use's own PAW data, which differ from the ground state's."}, "notes": ["The gradients are for atoms at rest. Vzz is the tensor's principal value of largest size. A coupling is the size of eQVzz/h, for the isotope's tabulated quadrupole moment Q (Stone, IAEA, INDC(NDS)-0833, 2021).", "Spin–orbit coupling is left out, which can move the gradients at and beside Ir. In our tests it moved some heavy elements' by next to nothing, and Bi's in Bi₂Se₃ by over half."], "caution": "Some of these results are doubtful; see the notes after them.", "structure": {"cell": {"a": 3.852, "b": 5.524, "c": 8.007}, "sites": [["Mg", "4i", 0, 0, 0.3004], ["Ir", "4g", 0, 0.2669, 0], ["Ge", "2b", 0, 0.5, 0.5]], "relaxed_in": "r²SCAN", "starting_structure": "a calculated one from the Open Quantum Materials Database"}, "values": {"sites": {"Mg": {"Vzz_1e21_V_per_m2": -1.37, "asymmetry": 0.79, "isotope": "25Mg", "quadrupole_coupling_size_MHz": 6.59, "highest_NQR_line_MHz": 1.8}, "Ir": {"Vzz_1e21_V_per_m2": -36.5, "asymmetry": 0.07, "Vzz_axis": "along b (towards a neighbouring Ir)", "isotope": "191Ir", "quadrupole_coupling_size_MHz": 720, "highest_NQR_line_MHz": 360}, "Ge": {"Vzz_1e21_V_per_m2": 23.7, "asymmetry": 0.5, "isotope": "73Ge", "quadrupole_coupling_size_MHz": 112, "highest_NQR_line_MHz": 18.4}}}, "ground_state": {"method": "r²SCAN", "program": "dft", "energy_above_hull_meV_per_atom": 9, "magnetic_order": "none"}, "notes_on_the_results": {"notes": ["By Löwdin's projections in the DFT code, Ir's d orbitals hold 8.40 electrons, and dxy + dx²−y² − (dxz + dyz)/2 − dz² is +0.24, with z along the axis of Vzz. These counts move charge from anions to cations, so they compare only between sites with like neighbours, and to about 0.03 electron. A positive imbalance makes Vzz more positive, but uneven p orbitals, which aren't counted, often outweigh it.", "The gradient at Ir is less sure than the known error says.", "At Mg and Ge, a coarser mesh of k-points may change the gradient by up to a quarter, or by 0.04 × 10²¹ V/m² where it is small."]}, "run_times": {"this_property": ["r²SCAN single point with electric field gradients (5 atoms, 5,184 k-points): 5.2 min on 4 vCPUs (Intel Xeon).", "r²SCAN single point with electric field gradients on a coarser k-mesh as a check (5 atoms, 2,304 k-points): 26 s on 4 vCPUs (Intel Xeon).", "r²SCAN single point (5 atoms, 1,215 k-points): 21 s on 4 vCPUs (AMD EPYC).", "Together these used 24 vCPU-minutes."]}}